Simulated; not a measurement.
{"material": "amorphous HfTiO₄ on Si", "family": "amorphous insulators on silicon, germanium and other cubic channels", "design": {"channel": "Si", "host": "Ti", "guest": "Hf", "share": 0.5, "nitrogen": 0}, "what": "one cell of amorphous HfTiO₄", "formula": "Hf17Ti17O68", "method": "Quenched from the melt with the learned potential PET-MAD, which also gave the vibrations, and relaxed with its cell in r²SCAN (our DFT code). The gap with vibrations is from one snapshot, so its difference from the gap at rest is noisy. A gap is at Γ. It passes over one filled level for every 20 anions, and up to as many empty ones that are spread over fewer than ten atoms. The optical permittivity is from r²SCAN in VASP.", "check_against_measurements": {"summary": "This method failed its check, against internal photoemission from one group on 12 channels and photoemission from seven groups on silicon. Between channels, a change in the insulator's conduction edge over the channel's valence edge was 0.68 eV off (root mean square), where 0.5 was allowed and predicting no change gives 0.70. A change of insulator was 0.69 eV off for electrons, against 0.64, and 0.87 for holes, against 0.92. Without silica, both were about twice as far off as predicting no change. Against internal photoemission, the conduction edges of insulators other than silica lay 0.5 eV too low on silicon, on average, and 0.5 eV too high on germanium. Barriers for holes were 0.7 eV too high on average, and Al₂O₃'s and HfO₂'s on silicon 0.9 to 2.3 eV too high. Nine of the alloy channels weren't compared, SiGe among them. The channel's gap, which the barrier for electrons subtracts, is unchecked, as are the density, the permittivity and the bonds.", "properties": {}}, "caveats": ["By our own rule, a cell is partly crystallised if its cations' strongest Bragg peak is over half a perfect crystal's. Glassy ones have 0.15 to 0.4 of it, and some lie between.", "The hybrid's gaps of these glasses can miss those of real films by about 2 eV either way. Silica's is 9.9 eV against a measured 8.9 (Afanas'ev and Stesmans, 2000)."], "quench_ps": 13.8, "partly_crystallised": false, "density_g_cm3": 6.104, "optical_permittivity_zz": 4.326, "gap_ev": {"r2scan": 3.407, "hse06": 4.622, "dielectric_dependent_pbe0": 5.206, "dielectric_dependent_pbe0_with_vibrations": 5.107}, "cations": {"Hf": {"anions_around": 6.412, "median_bond_angstrom": 2.108}, "Ti": {"anions_around": 5.471, "median_bond_angstrom": 1.937}}, "largest_force_left_ev_angstrom": 0.071, "structure_from_learned_potential": {"lattice_angstrom": [[11.059, 0.0, 0.0], [0.0, 11.059, 0.0], [0.0, 0.0, 11.059]], "sites_fractional": [["Hf", 0.0498, 0.4569, 0.4066], ["Hf", 0.6937, 0.9983, 0.9013], ["O", 0.4186, 0.5288, 0.5036], ["O", 0.248, 0.6749, 0.6618], ["Ti", 0.8608, 0.1281, 0.712], ["O", 0.9687, 0.8068, 0.3117], ["O", 0.4397, 0.594, 0.7939], ["Ti", 0.1863, 0.4643, 0.1951], ["O", 0.6036, 0.316, 0.1061], ["O", 0.6164, 0.8691, 0.0325], ["Hf", 0.3964, 0.3745, 0.4024], ["O", 0.8802, 0.0748, 0.8774], ["O", 0.333, 0.0603, 0.148], ["Ti", 0.8961, 0.4224, 0.6194], ["Ti", 0.9725, 0.8454, 0.6168], ["Hf", 0.7675, 0.2335, 0.1467], ["O", 0.8505, 0.7758, 0.5435], ["O", 0.2105, 0.6907, 0.9124], ["O", 0.289, 0.9883, 0.6152], ["O", 0.7968, 0.5574, 0.261], ["Hf", 0.5254, 0.7458, 0.3908], ["O", 0.4959, 0.7507, 0.5852], ["O", 0.999, 0.0702, 0.3827], ["O", 0.9545, 0.0056, 0.6514], ["O", 0.0514, 0.7541, 0.73], ["O", 0.5498, 0.4445, 0.3142], ["O", 0.1527, 0.1745, 0.6017], ["O", 0.2135, 0.3881, 0.3571], ["Hf", 0.2414, 0.9257, 0.0702], ["O", 0.3382, 0.3245, 0.5672], ["Ti", 0.1015, 0.5828, 0.6608], ["Ti", 0.4027, 0.6233, 0.6341], ["O", 0.0921, 0.2095, 0.8987], ["Ti", 0.3346, 0.1718, 0.6054], ["Ti", 0.7779, 0.7543, 0.0026], ["O", 0.3935, 0.3145, 0.2084], ["O", 0.3042, 0.225, 0.7744], ["O", 0.4771, 0.8649, 0.2374], ["O", 0.5346, 0.6488, 0.2208], ["Ti", 0.2037, 0.8062, 0.8048], ["Ti", 0.6224, 0.2384, 0.6191], ["O", 0.0132, 0.4076, 0.2253], ["O", 0.7011, 0.1236, 0.7585], ["O", 0.6724, 0.0878, 0.0697], ["Ti", 0.8972, 0.5055, 0.139], ["O", 0.8962, 0.6434, 0.0466], ["O", 0.0988, 0.8613, 0.509], ["O", 0.9366, 0.2776, 0.7183], ["O", 0.4106, 0.3823, 0.9654], ["O", 0.7753, 0.1506, 0.5513], ["Hf", 0.4576, 0.9254, 0.6476], ["O", 0.2197, 0.7774, 0.1728], ["Hf", 0.1566, 0.0329, 0.4787], ["Ti", 0.646, 0.9382, 0.1897], ["O", 0.0671, 0.9785, 0.1037], ["O", 0.1679, 0.942, 0.8991], ["Ti", 0.3883, 0.7161, 0.1665], ["O", 0.8068, 0.8818, 0.1364], ["O", 0.1747, 0.4604, 0.034], ["Hf", 0.937, 0.9693, 0.2299], ["O", 0.4309, 0.6128, 0.0233], ["O", 0.7332, 0.386, 0.596], ["O", 0.5557, 0.3227, 0.7441], ["O", 0.953, 0.2999, 0.4615], ["O", 0.4858, 0.1374, 0.9367], ["O", 0.3342, 0.54, 0.2062], ["O", 0.6606, 0.6259, 0.4453], ["Hf", 0.5038, 0.7525, 0.9021], ["Ti", 0.8595, 0.1777, 0.4115], ["Hf", 0.6978, 0.4446, 0.4178], ["O", 0.7904, 0.0742, 0.2791], ["O", 0.9377, 0.5458, 0.7115], ["O", 0.826, 0.3845, 0.0643], ["O", 0.3258, 0.1309, 0.4263], ["O", 0.3689, 0.831, 0.7814], ["O", 0.1934, 0.466, 0.7748], ["O", 0.0796, 0.4206, 0.5928], ["O", 0.4785, 0.9297, 0.4561], ["O", 0.578, 0.9024, 0.7951], ["O", 0.8771, 0.519, 0.4677], ["Hf", 0.4966, 0.4683, 0.1423], ["Hf", 0.1638, 0.7525, 0.3559], ["Hf", 0.2936, 0.5279, 0.9161], ["Ti", 0.0138, 0.0918, 0.9735], ["O", 0.6891, 0.8306, 0.3282], ["O", 0.9272, 0.1495, 0.101], ["O", 0.5418, 0.0785, 0.2585], ["O", 0.3427, 0.7193, 0.3618], ["O", 0.7706, 0.3001, 0.3185], ["O", 0.2329, 0.9389, 0.3391], ["Hf", 0.8174, 0.7066, 0.3797], ["Hf", 0.1301, 0.2932, 0.7387], ["O", 0.1082, 0.5943, 0.2727], ["O", 0.561, 0.2956, 0.479], ["Hf", 0.4774, 0.1768, 0.1185], ["O", 0.6599, 0.6648, 0.9349], ["Ti", 0.3985, 0.0046, 0.3303], ["Ti", 0.4461, 0.2681, 0.8511], ["O", 0.8105, 0.8592, 0.8848], ["O", 0.3891, 0.8285, 0.0252], ["O", 0.4942, 0.1116, 0.6365], ["O", 0.0963, 0.6223, 0.4953]]}, "structure_after_r2scan": {"lattice_angstrom": [[11.02, 0.366, 0.099], [0.366, 10.864, -0.218], [0.099, -0.218, 11.234]], "sites_fractional": [["Hf", 0.0232, 0.4699, 0.4211], ["Hf", 0.661, 0.9994, 0.894], ["O", 0.4857, 0.5004, 0.5225], ["O", 0.2491, 0.6083, 0.6503], ["Ti", 0.879, 0.105, 0.7012], ["O", 0.976, 0.8223, 0.2992], ["O", 0.4859, 0.5941, 0.767], ["Ti", 0.2036, 0.4417, 0.2336], ["O", 0.5977, 0.3214, 0.0985], ["O", 0.614, 0.866, 0.0313], ["Hf", 0.405, 0.3523, 0.4181], ["O", 0.9387, 0.0468, 0.8394], ["O", 0.3277, 0.0851, 0.141], ["Ti", 0.8799, 0.4229, 0.6434], ["Ti", 0.9935, 0.8036, 0.5848], ["Hf", 0.7614, 0.2464, 0.1561], ["O", 0.8444, 0.7986, 0.5239], ["O", 0.205, 0.692, 0.9138], ["O", 0.2877, 0.9927, 0.5978], ["O", 0.9005, 0.5669, 0.2945], ["Hf", 0.5233, 0.7522, 0.3715], ["O", 0.4845, 0.7449, 0.5569], ["O", 0.9936, 0.0738, 0.3721], ["O", 0.986, 0.9904, 0.61], ["O", 0.0561, 0.7619, 0.7338], ["O", 0.5392, 0.4354, 0.3173], ["O", 0.1536, 0.1845, 0.5932], ["O", 0.2272, 0.4142, 0.3954], ["Hf", 0.251, 0.9472, 0.0648], ["O", 0.3432, 0.3345, 0.5899], ["Ti", 0.0914, 0.5733, 0.6909], ["Ti", 0.4134, 0.6122, 0.6297], ["O", 0.0867, 0.2275, 0.9127], ["Ti", 0.3332, 0.1743, 0.5985], ["Ti", 0.7797, 0.7605, 0.9973], ["O", 0.3705, 0.3309, 0.2139], ["O", 0.2919, 0.2085, 0.7727], ["O", 0.4655, 0.873, 0.2232], ["O", 0.5344, 0.644, 0.2032], ["Ti", 0.1973, 0.812, 0.8124], ["Ti", 0.6279, 0.2246, 0.6286], ["O", 0.0519, 0.3827, 0.2513], ["O", 0.7177, 0.1077, 0.7626], ["O", 0.6609, 0.0914, 0.0667], ["Ti", 0.9489, 0.5062, 0.1369], ["O", 0.8936, 0.645, 0.0608], ["O", 0.1277, 0.8398, 0.4934], ["O", 0.9353, 0.2612, 0.7169], ["O", 0.3799, 0.3637, 0.9738], ["O", 0.7817, 0.1407, 0.5525], ["Hf", 0.4494, 0.9165, 0.6359], ["O", 0.2252, 0.7968, 0.1584], ["Hf", 0.1291, 0.0295, 0.4936], ["Ti", 0.6409, 0.9456, 0.1771], ["O", 0.0762, 0.9972, 0.1048], ["O", 0.1754, 0.9601, 0.9002], ["Ti", 0.3922, 0.7232, 0.1411], ["O", 0.8075, 0.8876, 0.1322], ["O", 0.1176, 0.4825, 0.0693], ["Hf", 0.9347, 0.9841, 0.2158], ["O", 0.4373, 0.6057, 0.0033], ["O", 0.7177, 0.3767, 0.6221], ["O", 0.5479, 0.3081, 0.7597], ["O", 0.9534, 0.3007, 0.4662], ["O", 0.4842, 0.1237, 0.9298], ["O", 0.3112, 0.553, 0.1552], ["O", 0.6694, 0.6318, 0.4091], ["Hf", 0.5119, 0.7304, 0.8847], ["Ti", 0.8551, 0.189, 0.4139], ["Hf", 0.6699, 0.449, 0.4533], ["O", 0.7878, 0.0968, 0.274], ["O", 0.9237, 0.5387, 0.7466], ["O", 0.8454, 0.3933, 0.1015], ["O", 0.3588, 0.1659, 0.4224], ["O", 0.3505, 0.8088, 0.7501], ["O", 0.1706, 0.4584, 0.8148], ["O", 0.0679, 0.4224, 0.6086], ["O", 0.4794, 0.9349, 0.4458], ["O", 0.5588, 0.8913, 0.7906], ["O", 0.8482, 0.5084, 0.5055], ["Hf", 0.488, 0.47, 0.1515], ["Hf", 0.1714, 0.7642, 0.327], ["Hf", 0.2545, 0.5218, 0.9665], ["Ti", 0.0218, 0.0952, 0.9646], ["O", 0.6808, 0.8397, 0.309], ["O", 0.9007, 0.1404, 0.0774], ["O", 0.5344, 0.0889, 0.2485], ["O", 0.3488, 0.7129, 0.3391], ["O", 0.7631, 0.3214, 0.3315], ["O", 0.2362, 0.9665, 0.3435], ["Hf", 0.8215, 0.7272, 0.3635], ["Hf", 0.121, 0.2925, 0.7488], ["O", 0.1279, 0.5927, 0.3065], ["O", 0.5723, 0.2729, 0.4866], ["Hf", 0.4723, 0.1828, 0.1076], ["O", 0.6756, 0.6632, 0.9242], ["Ti", 0.3959, 0.017, 0.3298], ["Ti", 0.4287, 0.2574, 0.847], ["O", 0.8008, 0.8723, 0.8867], ["O", 0.3896, 0.8308, 0.0039], ["O", 0.4928, 0.1024, 0.6418], ["O", 0.0374, 0.6355, 0.5364]]}, "run_times": ["r²SCAN and HSE06 on the channel's crystal in our DFT code (8 atoms): 26 s on 16 vCPUs (Intel Xeon).", "melt, quench and vibrations of the glass with PET-MAD, 6 runs (102 atoms): 2,140 to 2,190 s each on 4 vCPUs (AMD EPYC).", "r²SCAN relaxation of the glass in our DFT code, 6 runs (102 atoms): 198 to 529 s each on 16 vCPUs (AMD EPYC, Intel Xeon).", "levels of the glass in our DFT code, once with HSE06 and twice with dielectric-dependent PBE0, 6 runs (102 atoms): 435 to 1,007 s each on 16 vCPUs (AMD EPYC, Intel Xeon).", "melt and quench of the insulator on the channel with PET-MAD, 10 runs (218 atoms): 1,124 to 1,608 s each on 16 vCPUs (AMD EPYC).", "r²SCAN relaxation of the stack in our DFT code, 10 runs (218 atoms): 143 to 452 s each on 16 vCPUs (AMD EPYC)."]}